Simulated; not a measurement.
{"formula": "Tl3PmY2S6", "space_group": "C2/m", "property": "effective masses", "method": {"name": "r²SCAN+rVV10 without spin–orbit coupling or phonons, as the bare bands' conductivity masses, averaged over each edge's carriers at 300 K", "program": "Our DFT code and BoltzTraP2 26.3.1", "known_error": "We have no test with 4f electrons in the core, and in our tests against HSE06 with spin–orbit coupling, r²SCAN's mean masses were 8% off for the electrons of 12 semiconductors and 13% off for the holes of nine, which were mostly too light."}, "notes": ["A carrier's mass is the harmonic mean over directions.", "The distance to the next band is the least at one k-point, among the states within 0.1 eV of the edge.", "Spin–orbit coupling on its heavy atoms can change the masses markedly.", "Real 4f levels, which are left out, can lie within the gap, and then take the place of a band edge.", "Coordinates of k are in the reciprocal axes of the conventional cell.", "The remaining notes are on the crystal's structure and ground state.", "Pm is calculated as trivalent, with its 4f electrons held in the core, so their moment and levels are left out. Its PAW file is pslibrary's, regenerated with an added f projector that was set by agreement with VASP.", "The gap in r²SCAN+rVV10 is typically 20 to 30% too narrow, by our tests.", "With spin–orbit coupling a gap in r²SCAN+rVV10 is usually too narrow, so it needn't be nearer the real one than the gap without.", "The ground state's values with spin–orbit coupling are our DFT code's without it, plus the changes that VASP finds in r²SCAN, since our DFT code can't add it with our PAW files that hold 4f electrons in the core."], "caution": "Some of these results are doubtful; see the notes after them.", "values": {"electron_mass_mₑ": 1.0, "electron_masses_by_direction_mₑ": {"along a": 0.83, "along b": 0.86, "normal to the ab plane": 1.9}, "electron_density_of_states_mass_mₑ": 3.6, "effective_density_of_conduction_states_at_300_K_per_cm3": 1.7e+20, "conduction_bottom_at": "near k = (0.09, 1, −0.03)", "distance_to_the_next_conduction_band_eV": 0.0, "hole_mass_mₑ": 0.36, "hole_masses_by_direction_mₑ": {"normal to the ab plane": 0.21, "along a": 0.57, "along b": 0.57}, "hole_density_of_states_mass_mₑ": 0.39, "effective_density_of_valence_states_at_300_K_per_cm3": 6.2e+18, "valence_top_at": "zone-boundary point k = (0, 0, 0.5)", "distance_to_the_next_valence_band_eV": 1.06}, "structure": {"cell": {"a": 6.988, "b": 12.102, "c": 7.804, "beta": 107.36}, "sites": [["Tl", "2a", 0, 0, 0], ["Tl", "4g", 0, 0.3347, 0], ["Pm", "2d", 0, 0.5, 0.5], ["Y", "4h", 0, 0.1668, 0.5], ["S", "4i", 0.2265, 0, 0.7008], ["S", "8j", 0.2378, 0.3297, 0.7027]], "relaxed_in": "r²SCAN+rVV10", "starting_structure": "a calculated one from the Alexandria database"}, "ground_state": {"method": "r²SCAN+rVV10", "program": "our DFT code", "energy_above_hull_meV_per_atom": 2, "magnetic_order_without_4f_moments": "none"}, "notes_on_the_results": {"notes": ["The conduction band comes within 0.02 eV of its bottom at a point near k = (0.45, 0.63, −0.49) too.", "HSE06 puts the conduction bottom at zone-boundary point k = (0, 1, 0), so the electrons' masses may differ from these.", "The remaining notes are on the crystal's structure and ground state.", "The ground state's band edges weren't searched for again with spin–orbit coupling, so its gap with that may be too wide."]}, "run_times": {"this_property": ["Our DFT code, r²SCAN+rVV10 single point with band energies, 6 runs (12 atoms, 30 k-points): from 20 s (bands at 255 k-points) to 49 s (bands at 320 k-points) on 16 vCPUs (Intel Xeon), summing to 3.5 min.", "Our DFT code, r²SCAN+rVV10 single point with band energies (12 atoms, 30 k-points, bands at 1 k-point): 14 s on 4 vCPUs (Intel Xeon).", "BoltzTraP2, band interpolation and Boltzmann transport (12 atoms, 5 bands, 694 irreducible k-points): 37 s on 4 vCPUs (AMD EPYC).", "Together these used 59 vCPU-minutes."]}}